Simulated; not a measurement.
{"formula": "Hf4Rh2In5", "space_group": "P2/m", "property": "optical response and colour of a metal", "method": {"name": "r²SCAN", "program": "dft", "known_error": "In our tests on 21 metals, its reflectance near 633 nm missed the measured one by 4 percentage points in the median, but by 19 to 28 in copper, TiN and AuAl₂, and in an earlier test by 38 in VN."}, "notes": ["The spectrum is that of independent particles, without local fields or spin–orbit coupling. The free electrons' damping isn't calculated, but taken as 0.1 eV. The transitions between bands are smeared by 0.1 eV, and their lifetimes, which would smooth peaks and dips, are left out.", "A reflectance is a flat surface's at normal incidence, and the colour is that of its mirror reflection in daylight. They and ε are means over polarisations. The film is free-standing and has that mean ε, and the sunlight is AM1.5G. The sphere is far smaller than the wavelength, and a value for a range is a mean over photon energy.", "The lowest plasmon is taken as the first energy at which ε₁ rises through zero with an ε₂ under 2, or under 5 if that zero is sharp. The strongest peak of energy loss can lie far higher. Over 8 eV ε₁ often grazes zero, so the plasmon can be many eV wide, and another zero could have counted. Its energy hasn't been tested against measurement."], "values": {"unscreened_plasma_energy_of_free_electrons_eV": 3.45, "least_unscreened_plasma_energy_over_polarisations_eV": 2.17, "polarisation_of_plasmon_and_onset": "in the direction in which the crystal conducts best", "lowest_plasmon_eV": 13.5, "interband_onset_eV": null, "reflectance_percent": {"450 nm": 51, "550 nm": 53, "633 nm": 58, "650 nm": 58}, "permittivity_at_633_nm": {"ε1": -1.7, "ε2": 23}, "interband_ε2": {"0.5 eV": 62, "0.75 eV": 46, "1 eV": 40, "1.25 eV": 32, "1.5 eV": 29, "2 eV": 22, "3 eV": 16, "5 eV": 12}, "plasmonic_quality_−ε1/ε2_at_633_nm": 0.07, "colour_CIELAB": {"L*": 78, "a*": 3, "b*": 3, "C*": 4}, "sunlight_absorbed_by_an_opaque_piece_percent": 42, "daylight_through_a_10_nm_film_percent": 23, "width_of_hyperbolic_range_eV": 0.0, "absorption_of_a_small_sphere_in_water_um2_per_um3": {"400 to 700 nm": 14, "700 to 1350 nm": 4.4}, "mean_interband_ε2_from_800_to_2500_nm": 40}, "structure": {"cell": {"a": 7.582, "b": 3.253, "c": 9.283, "beta": 93.99}, "sites": [["Hf", "2m", 0.2922, 0, 0.566], ["Hf", "2m", 0.3085, 0, 0.1472], ["Rh", "2n", 0.4175, 0.5, 0.3616], ["In", "1b", 0, 0.5, 0], ["In", "2n", 0.0348, 0.5, 0.3313], ["In", "2n", 0.3459, 0.5, 0.8629]], "relaxed_in": "r²SCAN", "starting_structure": "a calculated one, made by putting other elements into a structure from the Materials Project or the Crystallography Open Database and relaxing it with the learned potential PET-OMat"}, "ground_state": {"method": "r²SCAN", "program": "dft", "energy_above_hull_meV_per_atom": 20, "magnetic_order": "none"}, "notes_on_the_results": {"notes": ["The free electrons' plasma energy is 3.45 eV (4.5 along b, 3.3 at 26° from c and 2.2 at 22° from a). The plasmon is given for light polarised in the direction in which the crystal conducts best. That polarisation's ε₁ first rises through zero at 1.39 eV, but with an ε₂ of 28 that is too damped to count as a plasmon. The lowest zero that is sharp, or has little loss, is the plasmon at 13.50 eV.", "For light polarised in the direction in which the crystal conducts best, the ε₂ of the transitions between bands is already over 1 at 0.3 eV, the lowest energy that is looked at, so no onset is given. A clear window, in which it stays under 1 just above the plasmon, is looked for only where the plasmon lies under 5 eV.", "At 633 nm, by axis, ε is −4.7 + 22i along b, −3.5 + 24i at 17° from c and 3.1 + 25i at 13° from a. Depending on the polarisation, the reflectance runs from 55 to 59%, a contrast of 4 points.", "The absorption of a small sphere of it in water has no strong, clear peak between 0.5 and 5 eV, but rises to 45 μm² per μm³ by 5 eV. The sphere's plasmon needs ε₁ near −3.5 and a small ε₂.", "From 0.3 eV, the lowest energy that is looked at, to 2.42 eV, ε₁ is negative for one polarisation and positive for another, and that is the widest of several such stretches. But to count as hyperbolic it has to be larger in size than ε₂ in both, and no such range is 0.05 eV wide. Within that stretch it comes nearest at 0.35 eV, where ε is −102 + 116i along b and 27 + 75i at 28° from a."]}, "run_times": {"this_property": ["r²SCAN single point with independent-particle optics (11 atoms, 264 k-points, 132-point k-mesh for the optics, 200 bands, k·p interpolation between the k-points): 78 s on 16 vCPUs (AMD EPYC)."]}}